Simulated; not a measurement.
{"formula": "CePd2Zn3", "space_group": "P6/mmm", "property": "magnetic moments under pressure", "method": {"name": "r²SCAN, from cells of slightly less and more volume with the shape and atoms relaxed, at 0 K", "program": "dft", "known_error": "In our tests of r²SCAN on three strongly magnetic metals, the net moment's fall with pressure was within 12% of the measured one in two of them, but three times too small in YFe₂, and in 29 crystals whose d ln m/d ln V was 1 or more, another meta-GGA found no magnetic order in half, and typically differed by a factor of two in the rest."}, "notes": ["The remaining notes are on the crystal's structure and ground state.", "r²SCAN leaves the 4f electron of trivalent Ce at the Fermi level, which can make an insulator a metal. A partly filled 4f shell has several states in r²SCAN, and a calculation can end in one that is up to 0.1 eV per atom above the lowest.", "r²SCAN can give a metal moments that are too large, or that the real one lacks, and can choose the wrong order."], "caution": "Some of these results are doubtful; see the notes after them.", "structure": {"cell": {"a": 5.348, "c": 4.291}, "sites": [["Ce", "1a", 0, 0, 0], ["Pd", "2c", "1/3", "2/3", 0], ["Zn", "3g", 0.5, 0, 0.5]], "relaxed_in": "r²SCAN", "starting_structure": "a calculated one from the Materials Project"}, "values": {"log_moment_slope_with_log_volume": null, "hydrostatic_bulk_modulus_GPa": null}, "ground_state": {"method": "r²SCAN", "program": "dft", "energy_above_hull_meV_per_atom": 0, "magnetic_order": "ferromagnetic", "kind_of_order_is_decided_in_this_method": false}, "notes_on_the_results": {"notes": ["Under pressure the cell's shape doesn't follow smoothly, so the numbers that follow may be far off, and don't count as results. With 2% less and more volume (steps of 0.02 in ln V), and the shape and atoms relaxed, in the same magnetic order, the pressure changes by +2.16 and −1.93 GPa, which is a bulk modulus of 102 GPa. Each 1% of volume changes a by 0.44% and c by 0.12%. The integral of the spin density's size, which is 0.24 μB per atom, changes by −0.09% when squeezed and by +2.17% when stretched. Those make no single slope, as where the spin state changes. The squeezed side alone gives a d ln m/d ln V of 0.04 and the stretched side 1.09, and neither counts as a result.", "Its elastic constants didn't settle whether the structure is mechanically stable, and these results are for it with its symmetry kept.", "The remaining notes are on the crystal's structure and ground state.", "The magnetic order is undecided, since the lowest states are too close to rank with confidence."]}, "run_times": {"this_property": ["r²SCAN relaxation in a fixed cell, 8 runs (12 atoms, 432 k-points, spin-polarised): from 1.8 min (1 step) to 11 min (3 steps) on 16 vCPUs (AMD EPYC), summing to 37 min."]}}